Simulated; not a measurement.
{"subject": "Diffusion of one Ta adatom on Au(111) under 1.5% of biaxial tension", "series": ["Adatoms on Au(111) under 1.5% of biaxial tension, in which the adatom changes", "Ta adatoms on Au(111), under strain, in which the biaxial strain changes"], "substrate": "The cell has Au₆₄ and one adatom, in 11.77 × 11.77 Å at 60°, and is 22.6 Å high. It was cut from the fcc crystal (a = 4.101 Å in r²SCAN+rVV10), with close-packed rows along x, and its lowest 32 atoms are held. The clean slab was relaxed in each semilocal method, also from one random shake, which found nothing lower by over 0.02 eV. No other reconstruction was tried, whatever the real face does.", "method": {"r²SCAN+rVV10": "Plane-wave PAW in the DFT code, with a cutoff of 450 eV (the middle of a smooth one), 3 × 3 k-points centred on Γ, Gaussian smearing of 0.15 eV extrapolated to zero, and a dipole correction. Spin is collinear, with a free moment. Each site and saddle is converged to 0.03 eV/Å on DFT's own forces, and each saddle's DFT curvature along its path is negative or nearly zero, unless a doubt says otherwise. Forces had an SCF tolerance of 1e-6 eV an atom, which is looser than the default. Each energy had the default, and the program's search for lower electronic states.", "PBEsol": "Converged in the same way at its own lattice constant (-0.4%), with a cutoff of 420 eV. Its points began at r²SCAN+rVV10's, and it had no search of its own for other sites or paths.", "RPBE": "Converged in the same way at its own lattice constant (+2.4%), with a cutoff of 420 eV. Its points began at r²SCAN+rVV10's, and it had no search of its own for other sites or paths.", "search": "The learned potential PET-MAD-S v1.6.0 and then PET-OMat-S v1.0.0, corrected to this case's 26 r²SCAN+rVV10 points, proposed the structures. From 6 unlike places it found 2 sites and traced 2 paths between sites, and 4 exchanges with one surface atom, of which DFT followed the lowest if it came within about 0.6 eV of the hops. Every energy here is DFT's, but which sites a saddle joins, and the stability of each point in other directions, rest on that corrected potential.", "left_out": "The energies have no zero-point or thermal part, and no spin–orbit coupling. The cell is neutral, and the surface has no defects but those named."}, "known_errors": ["No measurement on a strained, capped, alloyed or partly covered metal was compared. Against 87 measured barriers on flat faces, mostly of metals, r²SCAN+rVV10's median error is 26% (0.08 eV), more often too high than too low, which misses our mark of 20%. Between cases that share an adatom or a substrate and differ by over 0.1 eV, it has the right order in 169 of 186 pairs, with a mean error of 47% of the mean difference. The measurements have errors too, and those of different laboratories sometimes differ severalfold. On the 67 that all three have, the median errors are 25% in r²SCAN+rVV10, 26% in PBEsol and 19% in RPBE.", "Against 26 measured adsorption energies of metal atoms, nearly all on metals, r²SCAN+rVV10's median error is 26% (0.53 eV; always guessing the measured median gives 15%), and it binds too strongly in 21. That misses our mark of 10%.", "A harder search from other starts, begun on another potential, was made for 24 random cases of this sort. It changed none of 31 barriers by over 0.03 eV, and 2 more had a value in only one of the searches. Rearranged structures are only met by chance, and it met one over 0.1 eV below the usual search's lowest in 1 of those cases. In one its lowest site was 1.6 eV (20%) higher.", "In 15 random cases on flat metals, two more layers with a finer k-mesh and more vacuum changed barriers by a mean of 0.01 eV (2% of their mean size) and at most 0.03 eV, and adsorption energies by a mean of 0.04 eV (1% or less of their mean size) and at most 0.14 eV. In 1 case the larger cell gave no barrier. In one more the two cells' lowest sites were unlike structures, 2.8 eV apart.", "In 11 random cases on flat metals, a wider cell changed barriers by a mean of 0.01 eV (3% of their mean size) and at most 0.07 eV, and adsorption energies by a mean of 0.04 eV (1% of their mean size) and at most 0.11 eV. In one more the two cells' lowest sites were unlike structures, 1.1 eV apart."], "meanings": "An adsorption energy is from the clean slab and the free atom, and is negative where the atom binds. A barrier for hopping is the highest saddle on the lowest route that was found from the adatom's lowest site to a copy of it, less that site's energy. A structure counts as rearranged, and not as a site, if an atom of the slab has left its place, or if the adatom lies over 2 Å below where it would touch the slab from above (by covalent radii). In an exchange the adatom takes a surface atom's place, and that atom becomes the adatom. Its barrier also counts from the lowest site.", "doubts": ["Some of these results are doubtful; see the notes after them."], "energies_eV": {"barrier for hopping, in the easiest direction": {"r²SCAN+rVV10": 0.144, "PBEsol": 0.165, "RPBE": 0.106}, "barrier for exchange with a surface atom": {"r²SCAN+rVV10": 0.124, "PBEsol": 0.227, "RPBE": 0.02}, "adsorption energy": {"r²SCAN+rVV10": -4.712, "PBEsol": -5.312, "RPBE": -4.029}, "energy after an exchange, from the adatom's lowest site": {"r²SCAN+rVV10": -2.363}}, "not_found": ["The adsorption energy in the rearranged structure isn't given in r²SCAN+rVV10, as a structure that it uses has a whole endless row of the surface slid along, which only so small a cell allows."], "agreement_between_methods": ["The barrier for hopping spans 0.059 eV among these 3 methods, or 43% of their mean size.", "The adsorption energy spans 1.283 eV among these 3 methods, or 27% of their mean size.", "Of the easiest hop and exchange, the easiest hop is lower in PBEsol, while exchange is lower in RPBE, while the two lie within 0.02 eV in r²SCAN+rVV10.", "They agree on the sign of each energy that more than one of them gives."], "rates_per_second": {"about": "At 25, 100, 250 and 400 °C, for crossing one copy of that saddle from the site that its barrier counts from, by transition-state theory with no tunnelling or recrossing. The prefactors haven't been checked against measurements, and an error of 0.1 eV in a barrier changes a rate 49-fold at 25 °C and 5.6-fold at 400 °C.", "hopping, in the easiest direction": {"prefactor": "6.2e12, 7.8e12, 1.1e13, 1.4e13 (assumed to be kT/h, so these rates may be tenfold off or more)", "note": "The barrier is under 3 kT from 250 °C in RPBE, and from 400 °C in r²SCAN+rVV10 and PBEsol. The motion is then no longer by separate hops, and the rate is only a scale.", "r²SCAN+rVV10": "2.3e10, 8.8e10, 4.5e11, 1.2e12", "PBEsol": "1.0e10, 4.6e10, 2.8e11, 8.2e11", "RPBE": "1.0e11, 2.9e11, 1.0e12, 2.3e12", "fastest_over_slowest": "9.9, 6.3, 3.7, 2.8"}, "exchange with a surface atom": {"prefactor": "6.2e12, 7.8e12, 1.1e13, 1.4e13 (assumed to be kT/h, so these rates may be tenfold off or more)", "note": "The barrier is under 3 kT from 25 °C in RPBE, and from 250 °C in r²SCAN+rVV10. The motion is then no longer by separate hops, and the rate is only a scale.", "r²SCAN+rVV10": "5.0e10, 1.6e11, 7.0e11, 1.7e12", "PBEsol": "9.0e8, 6.7e9, 7.1e10, 2.8e11", "RPBE": "2.9e12, 4.2e12, 7.0e12, 9.9e12", "fastest_over_slowest": "3.2e3, 6.2e2, 99, 35"}}, "routes_in_r²SCAN+rVV10": {"barrier for hopping, in the easiest direction": "Routes of this height span the whole plane. On the corrected potential one of them has 2 moves, of 1.7 and 1.7 Å, and advances by (1.5, 2.5) Å.", "barrier for exchange with a surface atom": "On the corrected potential the Au atom that is pushed out ends 3.1 Å from where the adatom was."}, "sites_and_saddles_in_r²SCAN+rVV10": {"lowest site": {"place": "an hcp hollow (above an atom of the second layer)", "nearest_neighbours_A": "3 Au at 2.48", "height_over_the_clean_slab's_outermost_atom_A": 1.42, "most_displaced_atom_of_the_slab": "Au, by 0.42 Å", "adatom's_Bader_charge_e": 1.35, "adatom's_Hirshfeld_moment_muB": 1.06, "cell's_moment_muB": 1.42, "change_in_the_work_function_eV": -0.4, "atoms_around_the_adatom_A": "Ta 0.00 0.00 0.00; Au 0.00 -2.11 -1.32; Au -1.82 1.05 -1.32; Au 1.82 1.05 -1.32; Au 0.00 0.00 -3.60; Au -2.90 -1.68 -1.39; Au 0.00 3.36 -1.39; Au 2.91 -1.68 -1.39"}, "saddle of the hop": {"energy_over_the_lowest_site_eV": 0.144, "place": "a bridge", "nearest_neighbours_A": "2 Au at 2.48, 1 Au at 2.67, 1 Au at 2.77", "height_over_the_clean_slab's_outermost_atom_A": 1.54, "most_displaced_atom_of_the_slab": "Au, by 0.46 Å", "adatom's_Bader_charge_e": 1.32, "adatom's_Hirshfeld_moment_muB": 0.98, "cell's_moment_muB": 1.18, "change_in_the_work_function_eV": -0.46, "adatom's_rough_share_of_the_motion_along_the_path": 0.48, "atoms_around_the_adatom_A": "Ta 0.00 0.00 0.00; Au 1.10 -1.59 -1.55; Au -0.83 1.74 -1.56; Au -2.04 -1.18 -1.25; Au 2.13 1.23 -1.27; Au 0.82 0.48 -3.79; Au -0.68 -3.82 -1.53; Au -3.66 1.33 -1.53"}, "saddle of the exchange": {"energy_over_the_lowest_site_eV": 0.124, "nearest_neighbours_A": "1 Au at 2.46, 2 Au at 2.49", "height_over_the_clean_slab's_outermost_atom_A": 1.33, "most_displaced_atom_of_the_slab": "Au, by 1.15 Å, with its neighbours 1 Ta at 2.46 Å", "adatom's_Bader_charge_e": 1.42, "adatom's_Hirshfeld_moment_muB": 1.05, "cell's_moment_muB": 1.36, "change_in_the_work_function_eV": -0.28, "adatom's_rough_share_of_the_motion_along_the_path": 0.2, "atoms_around_the_adatom_A": "Ta 0.00 0.00 0.00; Au 0.01 -2.41 -0.48; Au -1.79 1.12 -1.31; Au 1.80 1.12 -1.30; Au -2.69 -1.58 -1.20; Au 2.71 -1.58 -1.21; Au 0.00 0.06 -3.48; Au 0.00 3.45 -1.32"}, "end of the exchange": {"energy_over_the_lowest_site_eV": -2.363, "nearest_neighbours_A": "1 Au at 2.57, 1 Au at 2.74, 2 Au at 2.76, 2 Au at 2.77, 2 Au at 2.86", "height_over_the_clean_slab's_outermost_atom_A": -0.13, "most_displaced_atom_of_the_slab": "Au, by 2.40 Å, with its neighbours 1 Ta at 2.57 Å", "place": "in the place of the atom that it pushed out", "adatom's_Bader_charge_e": 1.74, "adatom's_Hirshfeld_moment_muB": 0.0, "change_in_the_work_function_eV": -0.22, "atoms_around_the_adatom_A": "Ta 0.00 0.00 0.00; Au 0.00 -1.51 2.08; Au 0.00 1.61 -2.21; Au -1.45 -0.95 -2.14; Au 1.45 -0.95 -2.14; Au -1.43 2.36 0.23; Au 1.43 2.36 0.23; Au 2.85 -0.09 0.22; Au -2.85 -0.09 0.22; Au -1.57 -2.71 0.15; Au 1.57 -2.71 0.15; Au -2.95 1.60 -2.18; Au 2.95 1.60 -2.18; Au 0.00 -3.52 -2.17"}, "other site 1": {"energy_over_the_lowest_site_eV": 0.042, "place": "an fcc hollow (above no atom of the second layer)", "nearest_neighbours_A": "3 Au at 2.49", "height_over_the_clean_slab's_outermost_atom_A": 1.51, "most_displaced_atom_of_the_slab": "Au, by 0.43 Å", "adatom's_Bader_charge_e": 1.36, "adatom's_Hirshfeld_moment_muB": 1.04, "cell's_moment_muB": 1.28, "change_in_the_work_function_eV": -0.46, "atoms_around_the_adatom_A": "Ta 0.00 0.00 0.00; Au 1.81 -1.05 -1.34; Au 0.00 2.09 -1.34; Au -1.81 -1.05 -1.35; Au 0.00 -3.35 -1.46; Au 2.90 1.67 -1.46; Au -2.90 1.67 -1.46; Au 1.43 0.83 -3.77; Au 0.00 -1.65 -3.77; Au -1.43 0.83 -3.77"}, "rearranged structure": {"energy_over_the_lowest_site_eV": -1.571, "nearest_neighbours_A": "2 Au at 2.71, 1 Au at 2.73, 1 Au at 2.75, 1 Au at 2.81, 1 Au at 2.82, 1 Au at 2.84, 2 Au at 2.89", "height_over_the_clean_slab's_outermost_atom_A": -0.18, "most_displaced_atom_of_the_slab": "Au, by 2.61 Å, with its neighbours 1 Au at 2.66, 1 Au at 2.67, 1 Au at 2.68 Å", "adatom's_Bader_charge_e": 1.69, "adatom's_Hirshfeld_moment_muB": 0.0, "change_in_the_work_function_eV": -0.09, "atoms_around_the_adatom_A": "Ta 0.00 0.00 0.00; Au 1.41 0.88 -2.14; Au -0.04 -1.67 -2.14; Au -2.69 -0.04 0.44; Au -1.56 0.86 -2.09; Au 2.79 0.00 0.32; Au 1.40 -2.43 0.32; Au 1.39 2.46 0.32; Au -1.41 2.50 0.29; Au -1.44 -2.49 0.30; Au 2.92 -1.69 -2.12; Au -3.02 -1.65 -2.09; Au -0.04 3.44 -2.13"}}, "clean_surface": {"work_function_eV": {"r²SCAN+rVV10": 5.15, "PBEsol": 5.2, "RPBE": 4.91}, "top_layer's_d_band_centre_from_the_Fermi_level_eV": {"r²SCAN+rVV10": {"Au": -3.66}}}, "free_atom": {"moment_muB": {"r²SCAN+rVV10": 3.0, "PBEsol": 3.0, "RPBE": 3.0}}, "notes_on_the_results": {"doubts": ["The search met a structure in which the atom has gone beneath the surface, or displaced or reacted with its atoms, and which is 1.57 eV lower in r²SCAN+rVV10. So any barriers are those of a metastable adatom, and the barrier to that structure, which wasn't calculated, may be lower."]}, "run_times": ["r²SCAN+rVV10 relaxation of a bulk metal in the DFT code (1 atoms): 8 s on 8 vCPUs (AMD EPYC).", "r²SCAN+rVV10 relaxation of a clean slab (64 atoms): 347 s on 16 vCPUs (AMD EPYC).", "search for sites and paths on the learned potential PET-MAD-S v1.6.0 (65 atoms): 364 s on 8 vCPUs (AMD EPYC).", "r²SCAN+rVV10 single points that steer the search in the DFT code, 6 runs (65 atoms): 11 to 25 s each on one H100.", "search for sites and paths on the learned potential PET-OMat-S v1.0.0, corrected to the DFT points so far, 4 runs (65 atoms): 132 to 217 s each on 8 vCPUs (AMD EPYC, Intel Xeon).", "r²SCAN+rVV10 points that settle a minimum, and its search for lower states, in the DFT code, 5 runs (65 atoms): 34 to 42 s each on one H100.", "r²SCAN+rVV10 points that settle a saddle, and its search for lower states, in the DFT code, 2 runs (65 atoms): 46 to 53 s each on one H100.", "r²SCAN+rVV10 single point of a clean slab, with the search for lower states, in the DFT code (64 atoms): 704 s on 16 vCPUs (Intel Xeon).", "r²SCAN+rVV10 states of a free atom in the DFT code (1 atoms): 49 s on 8 vCPUs (AMD EPYC).", "PBEsol relaxation of a bulk metal in the DFT code (1 atoms): 7 s on 8 vCPUs (AMD EPYC).", "PBEsol relaxation of a clean slab, 2 runs (64 atoms): 46 to 258 s each on 16 vCPUs (AMD EPYC, Intel Xeon).", "PBEsol single point of a clean slab, with the search for lower states, in the DFT code (64 atoms): 450 s on 16 vCPUs (Intel Xeon).", "PBEsol states of a free atom in the DFT code (1 atoms): 16 s on 8 vCPUs (AMD EPYC).", "PBEsol points that settle a minimum, and its search for lower states, in the DFT code, 2 runs (65 atoms): 34 to 38 s each on one H100.", "PBEsol points that settle a saddle, and its search for lower states, in the DFT code, 2 runs (65 atoms): 57 to 62 s each on one H100.", "RPBE relaxation of a bulk metal in the DFT code (1 atoms): 7 s on 8 vCPUs (AMD EPYC).", "RPBE relaxation of a clean slab, 2 runs (64 atoms): 29 to 276 s each on 16 vCPUs (AMD EPYC).", "RPBE single point of a clean slab, with the search for lower states, in the DFT code (64 atoms): 349 s on 16 vCPUs (AMD EPYC).", "RPBE states of a free atom in the DFT code (1 atoms): 17 s on 8 vCPUs (AMD EPYC).", "RPBE points that settle a minimum, and its search for lower states, in the DFT code, 2 runs (65 atoms): 25 to 45 s each on one H100.", "RPBE points that settle a saddle, and its search for lower states, in the DFT code, 2 runs (65 atoms): 50 to 70 s each on one H100."]}